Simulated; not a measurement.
{"formula": "NaGdO2", "space_group": "I4_1/amd", "property": "relaxed structure and formation energy", "method": {"name": "r²SCAN", "program": "dft", "known_error": "On oxides and halides in our tests, it missed measured formation enthalpies by 0.07 eV per atom and volumes by 1% on average. Its competing phases and elements may have used one too. Put on one zero, their energies agreed within 0.13 meV per atom in nine of ten, but about one magnetic run in fifty ended in another state."}, "notes": ["A learned potential took the relaxation's first steps, and DFT finished it. No distortion of lower symmetry was looked for, except any that an order of spins or orbitals brings, so the crystal may be unstable against one.", "The hull is built from a list of measured and predicted phases of these elements, in the same method. Most of those were relaxed by a learned potential and then loosely by DFT, which in a few left the potential's cell as it was.", "The formation energy is relative to bcc Na, ferromagnetic hcp Gd and O₂ molecules.", "The gap in r²SCAN is typically 20 to 30% too narrow, by our tests.", "r²SCAN can choose the wrong magnetic order, or give one to a crystal that really has none."], "structure": {"origin_choice": 2, "cell": {"a": 4.652, "c": 10.472}, "sites": [["Na", "4a", 0, 0.75, 0.125], ["Gd", "4b", 0, 0.25, 0.375], ["O", "8e", 0, 0.25, 0.153]], "relaxed_in": "r²SCAN", "before_relaxation": {"source": "a measured one from the Crystallography Open Database", "space_group": "I4_1/amd", "origin_choice": 2, "cell": {"a": 4.661, "c": 10.519}, "sites": [["Na", "4a", 0, 0.75, 0.125], ["Gd", "4b", 0, 0.25, 0.375], ["O", "8e", 0, 0.25, 0.156]]}}, "values": {"formation_energy_eV_per_atom": -2.952, "energy_above_hull_meV_per_atom": 0, "cohesive_energy_eV_per_atom": 5.65, "band_gap_eV": 4.4, "gap_is_direct": false, "least_direct_gap_eV": 4.42, "density_g_per_cm3": 6.22, "volume_Å3_per_atom": 14.16, "magnetic_order": "antiferromagnetic", "kind_of_order_is_decided_in_this_method": true, "net_moment_μB_per_formula_unit": 0.0, "dimensions_of_bonding": 3, "is_polar": false, "nearest_neighbours_Å": {"Gd–O": 2.32, "Na–O": 2.34}, "neighbours": {"Na": "6 O (4 at 2.34 and 2 at 2.91 Å) [NaO₆ octahedron, uneven bonds, angles 83 to 97°]", "Gd": "6 O (2 at 2.32 and 4 at 2.34 Å) [GdO₆ octahedron, angles 83 to 97°]", "O": "3 Gd (1 at 2.32 and 2 at 2.34 Å) and 3 Na (2 at 2.34 and 1 at 2.91 Å)"}, "shortest_distances_of_other_pairs_Å": {"Na–Gd": 3.29, "Na–Na": 3.5, "Gd–Gd": 3.5}, "lowest_mixture_of_other_formulas": [{"formula": "Gd2O3", "space_group": "Ia-3", "share_of_atoms": 0.625, "formation_energy_eV_per_atom": -3.722, "structure_is_from": "the Materials Project"}, {"formula": "Na2O", "space_group": "Fm-3m", "share_of_atoms": 0.375, "formation_energy_eV_per_atom": -1.356, "structure_is_from": "the Materials Project"}], "energy_above_that_mixture_meV_per_atom": -117}, "measured": ["Measured at an unlisted temperature: a = 4.661 Å and c = 10.519 Å (Hashimoto et al., Journal of Solid State Chemistry 176, 266, 2003; COD 1533708). The relaxed volume is 0.8% smaller. In the measured cell, the relaxed fractional coordinates put every atom within 0.04 Å of its measured place.", "The measured magnetic order is antiferromagnetic, at low temperature (quoted by Kelly et al., Physical Review Materials, 2022).", "The measured Néel temperature is 2.4 K (quoted by Kelly et al., Physical Review Materials, 2022).", "A real order can be non-collinear, or repeat over a longer distance than any of the few arrangements that are calculated.", "Measured: volume 14.28 Å³/atom (diffraction)."], "notes_on_the_results": {"notes": ["Through its 6 O, Na shares edges with 4 Na and 8 Gd, and corners with 4 Na (Na–O–Na 166°) and 2 Gd. Through its 6 O, Gd shares edges with 8 Na and 4 Gd, and corners with 2 Na and 4 Gd (Gd–O–Gd 166°).", "Another structure of this formula, one built by analogy in space group C2/c, lies 6 meV per atom above the crystal.", "The relaxed crystal is itself among the listed phases, one from the Materials Project, and the Materials Project or the COD lists a sample in its space group.", "The band gap is indirect, from the zone-boundary point k = (0, 0, 1) to Γ. The least direct gap lies at Γ. Here k is in the reciprocal axes of the conventional cell."]}, "run_times": {"relaxation_and_ground_state": ["r²SCAN single point, 10 runs (spin-polarised): from 6 s (8 atoms, 75 k-points, light settings) to 16 s (8 atoms, 400 k-points) on 4 vCPUs (AMD EPYC), summing to 1.8 min.", "r²SCAN relaxation (8 atoms, 75 k-points, spin-polarised, 4 steps): 9 s on 4 vCPUs (AMD EPYC).", "r²SCAN single point with band energies, 2 runs (8 atoms, 400 k-points, spin-polarised): 18 s (bands at 19 k-points) and 24 s (bands at 60 k-points) on 4 vCPUs (AMD EPYC).", "Together these used 10 vCPU-minutes."]}}